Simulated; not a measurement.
{"material": "CuGa₂ on c-BN(110)", "family": "contacts to nitride semiconductors", "design": {"semiconductor": "c-BN", "face": "(110)", "contact": "CuGa2"}, "name": "CuGa₂ on c-BN(110)", "semiconductor": "c-BN", "semiconductor_face": "(110)", "contact": "CuGa2", "contact_structure": "relaxed from COD 1524302", "contact_space_group": "P4/mmm", "spin": "none, so any magnetic order is left out", "terminating_element": null, "segregated_element": null, "method": "Periodic cells of alternating semiconductor and contact, each with two interfaces and its own orientation of the contact, which takes the strain. The learned potential PET-MAD chose each cell's endings and arrangement. Our DFT code then relaxed all but the semiconductor's middle in r²SCAN (PAW, 480 eV). A barrier joins r²SCAN's Fermi level to the bulk's HSE06 band edges through the electrostatic potential in that middle, with spin–orbit coupling in the valence edge. It and the interface energy are means of the cell's two interfaces. The interface energy is against the bulk semiconductor and the strained contact, whose strain energy is the learned potential's, at the chemical potentials given, which are in the middle of any range that is left free, and against the pure element for any added atoms. That with no reservoir has each cell at the potentials that favour it least, of those that the two crystals allow. A relaxation has settled once its forces are under 0.12 eV/Å and the next step promises under 0.03 eV, or once they are under 0.35 eV/Å and two steps have gained under 0.03 eV.", "check_against_measurements": {"summary": "This method failed its comparison with measurements on such contacts. Against published electron barriers of 13 contacts on GaN and AlN, it was 1.16 eV off (root mean square), though studies of n-type and p-type layers differ by more than that among themselves. Within one study, the difference between two contacts was 1.00 eV off, which is worse than the 0.42 eV of predicting none. AlGaN₂, BN, most compounds and interface energies are unchecked. That comparison came before the search was made to favour stoichiometric faces, and a rerun of most of its cases was still worse than predicting none. The calculated gaps of GaN and AlN are 3.15 and 5.61 eV, against a measured 3.43 (Liu et al., MRS Proceedings) and 6.02 (Physical Review B 82, 075208, 2010). So these values are this method's, and aren't known to be a real contact's.", "properties": {}}, "notes": ["every interface is clean and at 0 K; the search lets the outer 3 to 4 Å of each crystal mix, which for a reactive metal can take up most or all of the contact, as that may be only 11 Å thick", "the search is short and can miss the lowest arrangement, and the barriers have no image lowering or band bending", "the k-mesh is shifted to leave out the zone's centre, so states at a band's very edge aren't sampled; a negative barrier means that the Fermi level lies in the band, and its size is rough", "VASP supplied the band edges' small steps from the k-mesh to the true extrema, and the spin–orbit shift", "in choosing the cells, any more or less N than a stoichiometric face has was priced at whichever end of the semiconductor's range of chemical potentials favours it least"], "electron_barrier_eV": 2.34, "hole_barrier_eV": 3.44, "hse06_band_gap_eV": 5.78, "interface_energy_J_per_m2": 3.61, "interface_energy_with_no_reservoir_J_per_m2": 3.65, "values_are": "means over the cells", "cells_without_a_result": 0, "barrier_standard_error_eV": 0.25, "barrier_standard_error_is": "from these cells' scatter", "chemical_potentials_against_the_elements_eV": {"B": -1.32, "N": -1.32, "Cu": -0.12, "Ga": -0.06}, "cells": [{"contact_face": "(101)", "contact_strains_percent": [3.5, -0.9], "area_angstrom2": 55.4, "formula": "B96Cu18Ga36N96", "electron_barrier_eV": 2.03, "hole_barrier_eV": 3.75, "interface_energy_J_per_m2": 3.69, "k_mesh": [4, 4, 1], "largest_force_eV_per_angstrom": 0.228, "relaxation_settled": true, "thickest_mixed_layer_angstrom": 0.0, "contact_atoms": 54, "contact_atoms_over_3.6_angstrom_from_the_semiconductors": 38, "structure_from_the_learned_potential": {"lattice_angstrom": [[0.0, 7.227, 0.0], [-7.665, -3.613, 0.0], [0.58, 2.775, 37.139]], "species": ["Cu", "Cu", "Cu", "Ga", "Ga", "Ga", "Ga", "Ga", "Ga", "Cu", "Cu", "Cu", "Ga", "Ga", "Ga", "N", "N", "N", "N", "N", "N", "B", "B", "B", "B", "B", "B", "N", "N", "N", "N", "B", "N", "B", "N", "B", "B", "B", "B", "N", "N", "N", "N", "N", "N", "B", "B", "B", "B", "B", "B", "B", "N", "B", "B", "N", "B", "N", "N", "B", "B", "N", "N", "N", "N", "N", "B", "B", "N", "B", "N", "N", "B", "B", "B", "N", "N", "N", "N", "N", "N", "B", "B", "B", "B", "B", "B", "N", "N", "N", "N", "N", "N", "B", "B", "B", "B", "B", "B", "N", "N", "N", "N", "N", "N", "B", "B", "B", "B", "B", "B", "N", "N", "N", "N", "N", "N", "B", "B", "B", "B", "B", "B", "N", "N", "N", "N", "N", "N", "B", "B", "B", "B", "B", "B", "N", "N", "N", "N", "N", "N", "B", "B", "B", "B", "B", "B", "B", "N", "N", "B", "N", "B", "B", "B", "B", "N", "N", "N", "N", "B", "B", "B", "B", "N", "N", "N", "N", "N", "B", "B", "B", "B", "B", "B", "B", "B", "N", "N", "N", "N", "N", "N", "B", "B", "B", "N", "B", "B", "N", "N", "N", "N", "B", "N", "B", "B", "B", "B", "B", "B", "N", "N", "N", "N", "N", "N", "Ga", "Ga", "Ga", "Cu", "Cu", "Cu", "Ga", "Ga", "Ga", "Ga", "Ga", "Ga", "Cu", "Cu", "Cu", "Ga", "Ga", "Ga", "Ga", "Ga", "Ga", "Cu", "Cu", "Cu", "Ga", "Ga", "Ga", "Ga", "Ga", "Ga", "Cu", "Cu", "Cu", "Ga", "Ga", "Ga", "Ga", "Ga", "Ga"], "cartesian_positions_angstrom": [[-2.73, 4.664, -14.919], [-0.135, 5.87, -14.886], [-5.29, 3.477, -14.877], [-5.646, 0.964, -14.531], [-3.163, 2.191, -14.511], [-0.6, 3.389, -14.504], [-1.715, 5.76, -12.75], [-4.326, 4.687, -12.759], [-6.878, 3.476, -12.656], [-7.169, 0.986, -12.522], [-2.253, 3.327, -12.423], [-4.759, 2.147, -12.391], [-2.631, 0.818, -12.228], [-0.06, 2.204, -12.076], [-5.139, -0.318, -11.772], [-5.113, -0.998, -9.621], [-2.549, -0.999, -9.578], [-0.005, 2.591, -9.591], [-7.658, 2.628, -9.56], [-5.11, 2.629, -9.579], [-2.554, 2.628, -9.565], [-3.836, 1.967, -9.355], [-1.266, 5.579, -9.345], [-6.383, 1.963, -9.358], [-6.397, -1.674, -9.339], [-3.813, -1.661, -9.352], [-1.292, 1.95, -9.342], [-3.833, 0.858, -8.338], [-6.387, 0.853, -8.344], [-1.27, 4.471, -8.335], [-6.382, -2.754, -8.326], [0.001, 3.599, -8.324], [-3.831, 4.479, -8.33], [-5.105, 3.59, -8.323], [-1.282, 0.857, -8.33], [0.001, -0.026, -8.31], [-2.55, 3.595, -8.312], [-2.558, -0.032, -8.318], [-5.108, -0.003, -8.309], [-5.11, -0.915, -7.029], [0.002, 2.688, -7.036], [-2.551, 2.691, -7.012], [-5.107, 2.693, -7.02], [0.004, 6.31, -7.012], [-2.55, -0.918, -7.014], [-6.387, 1.8, -6.993], [-3.83, 1.797, -6.994], [-1.277, 1.79, -6.988], [-3.827, -1.812, -6.987], [-6.383, -1.816, -6.991], [-1.271, 5.412, -6.991], [-7.664, -0.011, -5.738], [-6.392, 0.896, -5.748], [-5.112, -0.001, -5.731], [0.003, -0.006, -5.727], [-3.833, 4.506, -5.742], [-2.556, -0.003, -5.737], [-1.279, 0.889, -5.742], [-3.832, 0.892, -5.751], [-2.555, 3.606, -5.732], [-5.111, 3.607, -5.735], [-1.278, 4.503, -5.75], [-6.386, -2.714, -5.746], [-2.555, -0.901, -4.476], [-7.668, -0.912, -4.47], [-5.111, -0.91, -4.47], [-1.28, 1.801, -4.458], [-6.389, 1.804, -4.455], [-2.558, 2.704, -4.47], [-3.83, -1.806, -4.454], [-5.112, 2.705, -4.471], [-7.667, 2.703, -4.467], [-1.279, 5.416, -4.46], [-3.834, 1.801, -4.461], [-6.388, -1.809, -4.455], [-1.278, 4.517, -3.194], [-1.278, 0.903, -3.194], [-6.387, 0.903, -3.194], [-6.387, -2.71, -3.194], [-3.832, 0.903, -3.194], [-3.832, 4.517, -3.194], [0.0, 0.0, -3.194], [0.0, 3.613, -3.194], [-5.11, 3.613, -3.194], [-5.11, 0.0, -3.194], [-2.555, 3.613, -3.194], [-2.555, 0.0, -3.194], [0.0, 6.323, -1.916], [0.0, 2.71, -1.916], [-5.11, 2.71, -1.916], [-5.11, -0.903, -1.916], [-2.555, 2.71, -1.916], [-2.555, -0.903, -1.916], [-6.387, -1.807, -1.916], [-6.387, 1.807, -1.916], [-3.832, -1.807, -1.916], [-3.832, 1.807, -1.916], [-1.278, 5.42, -1.916], [-1.278, 1.807, -1.916], [-6.387, -2.71, -0.639], [-6.387, 0.903, -0.639], [-3.832, 4.517, -0.639], [-3.832, 0.903, -0.639], [-1.278, 4.517, -0.639], [-1.278, 0.903, -0.639], [-5.11, 0.0, -0.639], [-5.11, 3.613, -0.639], [-2.555, 0.0, -0.639], [-2.555, 3.613, -0.639], [0.0, 0.0, -0.639], [0.0, 3.613, -0.639], [-5.11, -0.903, 0.639], [-5.11, 2.71, 0.639], [-2.555, -0.903, 0.639], [-2.555, 2.71, 0.639], [-7.665, 2.71, 0.639], [-7.665, -0.903, 0.639], [-3.832, 1.807, 0.639], [-3.832, 5.42, 0.639], [-1.278, 1.807, 0.639], [-1.278, 5.42, 0.639], [-6.387, -1.807, 0.639], [-6.387, 1.807, 0.639], [-3.832, 0.903, 1.916], [-3.832, 4.517, 1.916], [-1.278, 0.903, 1.916], [-1.278, 4.517, 1.916], [-6.387, -2.71, 1.916], [-6.387, 0.903, 1.916], [-2.555, 3.613, 1.916], [-2.555, 0.0, 1.916], [0.0, 3.613, 1.916], [0.0, 7.227, 1.916], [-5.11, 0.0, 1.916], [-5.11, 3.613, 1.916], [-2.555, 2.71, 3.194], [-2.555, -0.903, 3.194], [0.0, 2.71, 3.194], [0.0, 6.323, 3.194], [-5.11, -0.903, 3.194], [-5.11, 2.71, 3.194], [-1.278, 5.42, 3.194], [-1.278, 1.807, 3.194], [-6.387, 1.807, 3.194], [-6.387, -1.807, 3.194], [-3.832, 1.807, 3.194], [-3.832, 5.42, 3.194], [-5.106, 3.613, 4.457], [-6.39, 0.901, 4.471], [-3.83, 4.516, 4.472], [-5.11, -0.001, 4.457], [-6.386, -2.713, 4.471], [-2.554, -0.001, 4.46], [-7.665, -3.614, 4.462], [-0.001, 3.61, 4.46], [-2.557, 3.608, 4.461], [-1.278, 0.904, 4.474], [-3.833, 0.9, 4.47], [-1.282, 4.513, 4.471], [-5.112, 2.704, 5.749], [-3.834, -1.809, 5.737], [-1.274, 5.412, 5.738], [-6.384, -1.813, 5.736], [-6.391, 1.804, 5.736], [-2.552, -0.913, 5.749], [-7.665, -0.916, 5.75], [-2.558, 2.699, 5.752], [-5.111, -0.908, 5.748], [-7.668, 2.703, 5.75], [-1.28, 1.804, 5.738], [-3.834, 1.8, 5.736], [-7.666, -0.002, 6.989], [-2.554, 3.609, 6.992], [-7.661, -3.618, 6.993], [-5.108, 3.61, 6.995], [-5.118, -0.001, 6.993], [-2.556, -0.004, 6.995], [-1.279, 4.504, 7.021], [-3.83, 4.507, 7.025], [-6.395, 0.901, 7.024], [-6.386, -2.721, 7.02], [-3.835, 0.896, 7.039], [-1.277, 0.895, 7.033], [-1.279, 5.402, 8.319], [-6.395, -1.82, 8.315], [-1.274, 1.814, 8.308], [-0.005, 6.287, 8.334], [-6.385, 1.797, 8.326], [-3.836, -1.82, 8.324], [-7.668, -0.934, 8.331], [-2.554, -0.941, 8.335], [-5.115, -0.944, 8.328], [-2.552, 2.675, 8.345], [-3.827, 1.803, 8.335], [-5.103, 2.673, 8.343], [-7.667, 0.175, 9.339], [-7.649, -3.461, 9.345], [-2.555, 3.791, 9.348], [-2.555, 0.139, 9.351], [-5.123, 0.146, 9.347], [-5.11, 3.783, 9.35], [-1.278, 4.441, 9.563], [-6.386, 0.824, 9.561], [-6.39, -2.793, 9.567], [-3.835, 4.441, 9.586], [-3.832, 0.793, 9.597], [-1.272, 0.828, 9.611], [-1.234, 1.514, 11.778], [-3.817, 0.439, 12.064], [-6.356, -0.84, 12.237], [-4.173, 5.166, 12.347], [-1.733, 6.344, 12.519], [-6.817, 3.933, 12.499], [-2.082, 3.809, 12.667], [-7.234, 1.486, 12.681], [-4.677, 2.689, 12.773], [-5.787, -2.121, 14.512], [-0.738, 0.336, 14.495], [-3.3, -0.904, 14.533], [-1.146, 5.054, 14.873], [-3.663, 3.828, 14.889], [-6.272, 2.636, 14.911], [-6.674, 0.149, 15.214], [-1.547, 2.565, 15.252], [-4.121, 1.359, 15.243], [-5.323, 3.936, 16.932], [-0.222, 6.342, 16.932], [-2.756, 5.132, 16.927], [-5.731, 1.421, 17.32], [-0.612, 3.829, 17.324], [-3.174, 2.631, 17.33], [-6.139, -1.073, 17.756], [-1.03, 1.339, 17.762], [-3.582, 0.131, 17.745], [-4.802, 2.728, 19.385], [-7.356, 1.518, 19.375], [-2.247, 3.928, 19.386], [-5.214, 0.231, 19.804], [-0.109, 2.642, 19.824], [-2.656, 1.432, 19.815], [-5.62, -2.273, 20.21], [-0.5, 0.127, 20.201], [-3.074, -1.082, 20.201], [-4.277, 1.494, 21.882], [-6.834, 0.301, 21.896], [-1.713, 2.695, 21.923]]}, "structure_relaxed_in_r2scan": {"lattice_angstrom": [[0.0, 7.227, 0.0], [-7.665, -3.613, 0.0], [0.501, 2.753, 37.393]], "species": ["Cu", "Cu", "Cu", "Ga", "Ga", "Ga", "Ga", "Ga", "Ga", "Cu", "Cu", "Cu", "Ga", "Ga", "Ga", "N", "N", "N", "N", "N", "N", "B", "B", "B", "B", "B", "B", "N", "N", "N", "N", "B", "N", "B", "N", "B", "B", "B", "B", "N", "N", "N", "N", "N", "N", "B", "B", "B", "B", "B", "B", "B", "N", "B", "B", "N", "B", "N", "N", "B", "B", "N", "N", "N", "N", "N", "B", "B", "N", "B", "N", "N", "B", "B", "B", "N", "N", "N", "N", "N", "N", "B", "B", "B", "B", "B", "B", "N", "N", "N", "N", "N", "N", "B", "B", "B", "B", "B", "B", "N", "N", "N", "N", "N", "N", "B", "B", "B", "B", "B", "B", "N", "N", "N", "N", "N", "N", "B", "B", "B", "B", "B", "B", "N", "N", "N", "N", "N", "N", "B", "B", "B", "B", "B", "B", "N", "N", "N", "N", "N", "N", "B", "B", "B", "B", "B", "B", "B", "N", "N", "B", "N", "B", "B", "B", "B", "N", "N", "N", "N", "B", "B", "B", "B", "N", "N", "N", "N", "N", "B", "B", "B", "B", "B", "B", "B", "B", "N", "N", "N", "N", "N", "N", "B", "B", "B", "N", "B", "B", "N", "N", "N", "N", "B", "N", "B", "B", "B", "B", "B", "B", "N", "N", "N", "N", "N", "N", "Ga", "Ga", "Ga", "Cu", "Cu", "Cu", "Ga", "Ga", "Ga", "Ga", "Ga", "Ga", "Cu", "Cu", "Cu", "Ga", "Ga", "Ga", "Ga", "Ga", "Ga", "Cu", "Cu", "Cu", "Ga", "Ga", "Ga", "Ga", "Ga", "Ga", "Cu", "Cu", "Cu", "Ga", "Ga", "Ga", "Ga", "Ga", "Ga"], "cartesian_positions_angstrom": [[-2.644, 4.669, -15.064], [-0.072, 5.876, -15.036], [-5.203, 3.484, -15.021], [-5.596, 0.968, -14.725], [-3.079, 2.182, -14.718], [-0.506, 3.384, -14.723], [-1.659, 5.853, -12.889], [-4.227, 4.674, -12.844], [-6.782, 3.468, -12.814], [-7.176, 0.998, -12.696], [-2.117, 3.403, -12.706], [-4.67, 2.172, -12.655], [-2.557, 0.904, -12.378], [-0.011, 2.171, -12.321], [-5.12, -0.281, -12.174], [-5.113, -0.955, -9.574], [-2.558, -0.948, -9.559], [-0.003, 2.648, -9.556], [-7.667, 2.671, -9.554], [-5.112, 2.673, -9.55], [-2.556, 2.669, -9.545], [-3.835, 1.997, -9.38], [-1.277, 5.614, -9.368], [-6.388, 2.003, -9.375], [-6.392, -1.632, -9.358], [-3.827, -1.622, -9.365], [-1.288, 1.986, -9.364], [-3.838, 0.89, -8.333], [-6.391, 0.895, -8.333], [-1.28, 4.513, -8.326], [-6.387, -2.719, -8.316], [-0.004, 3.634, -8.352], [-3.834, 4.515, -8.321], [-5.109, 3.63, -8.347], [-1.28, 0.89, -8.322], [-0.002, 0.016, -8.347], [-2.558, 3.63, -8.346], [-2.558, 0.017, -8.349], [-5.115, 0.022, -8.348], [-5.111, -0.894, -7.023], [-0.004, 2.719, -7.018], [-2.561, 2.717, -7.012], [-5.113, 2.719, -7.012], [0.001, 6.333, -7.012], [-2.555, -0.894, -7.013], [-6.388, 1.82, -7.009], [-3.838, 1.818, -7.016], [-1.284, 1.817, -7.012], [-3.83, -1.794, -7.006], [-6.391, -1.795, -7.007], [-1.275, 5.436, -7.006], [-7.667, 0.004, -5.748], [-6.388, 0.906, -5.747], [-5.11, 0.004, -5.751], [-0.0, 0.002, -5.746], [-3.834, 4.521, -5.744], [-2.555, 0.005, -5.748], [-1.277, 0.906, -5.746], [-3.834, 0.906, -5.752], [-2.558, 3.614, -5.748], [-5.109, 3.615, -5.746], [-1.281, 4.519, -5.748], [-6.388, -2.707, -5.743], [-2.553, -0.9, -4.467], [-7.666, -0.902, -4.467], [-5.11, -0.899, -4.469], [-1.278, 1.808, -4.469], [-6.386, 1.809, -4.469], [-2.556, 2.711, -4.466], [-3.832, -1.802, -4.468], [-5.108, 2.711, -4.466], [-7.664, 2.712, -4.466], [-1.277, 5.422, -4.471], [-3.832, 1.806, -4.471], [-6.388, -1.803, -4.468], [-1.278, 4.517, -3.194], [-1.278, 0.903, -3.194], [-6.387, 0.903, -3.194], [-6.387, -2.71, -3.194], [-3.832, 0.903, -3.194], [-3.832, 4.517, -3.194], [0.0, 0.0, -3.194], [0.0, 3.613, -3.194], [-5.11, 3.613, -3.194], [-5.11, 0.0, -3.194], [-2.555, 3.613, -3.194], [-2.555, 0.0, -3.194], [0.0, 6.323, -1.916], [0.0, 2.71, -1.916], [-5.11, 2.71, -1.916], [-5.11, -0.903, -1.916], [-2.555, 2.71, -1.916], [-2.555, -0.903, -1.916], [-6.387, -1.807, -1.916], [-6.387, 1.807, -1.916], [-3.832, -1.807, -1.916], [-3.832, 1.807, -1.916], [-1.278, 5.42, -1.916], [-1.278, 1.807, -1.916], [-6.387, -2.71, -0.639], [-6.387, 0.903, -0.639], [-3.832, 4.517, -0.639], [-3.832, 0.903, -0.639], [-1.278, 4.517, -0.639], [-1.278, 0.903, -0.639], [-5.11, 0.0, -0.639], [-5.11, 3.613, -0.639], [-2.555, 0.0, -0.639], [-2.555, 3.613, -0.639], [0.0, 0.0, -0.639], [0.0, 3.613, -0.639], [-5.11, -0.903, 0.639], [-5.11, 2.71, 0.639], [-2.555, -0.903, 0.639], [-2.555, 2.71, 0.639], [-7.665, 2.71, 0.639], [-7.665, -0.903, 0.639], [-3.832, 1.807, 0.639], [-3.832, 5.42, 0.639], [-1.278, 1.807, 0.639], [-1.278, 5.42, 0.639], [-6.387, -1.807, 0.639], [-6.387, 1.807, 0.639], [-3.832, 0.903, 1.916], [-3.832, 4.517, 1.916], [-1.278, 0.903, 1.916], [-1.278, 4.517, 1.916], [-6.387, -2.71, 1.916], [-6.387, 0.903, 1.916], [-2.555, 3.613, 1.916], [-2.555, 0.0, 1.916], [0.0, 3.613, 1.916], [0.0, 7.227, 1.916], [-5.11, 0.0, 1.916], [-5.11, 3.613, 1.916], [-2.555, 2.71, 3.194], [-2.555, -0.903, 3.194], [0.0, 2.71, 3.194], [0.0, 6.323, 3.194], [-5.11, -0.903, 3.194], [-5.11, 2.71, 3.194], [-1.278, 5.42, 3.194], [-1.278, 1.807, 3.194], [-6.387, 1.807, 3.194], [-6.387, -1.807, 3.194], [-3.832, 1.807, 3.194], [-3.832, 5.42, 3.194], [-5.11, 3.614, 4.469], [-6.386, 0.903, 4.464], [-3.831, 4.516, 4.466], [-5.108, 0.0, 4.47], [-6.387, -2.708, 4.466], [-2.554, -0.0, 4.47], [-7.663, -3.613, 4.469], [0.001, 3.613, 4.47], [-2.554, 3.612, 4.47], [-1.276, 0.904, 4.468], [-3.831, 0.903, 4.466], [-1.277, 4.515, 4.464], [-5.106, 2.71, 5.745], [-3.832, -1.808, 5.748], [-1.278, 5.418, 5.746], [-6.385, -1.805, 5.748], [-6.384, 1.807, 5.745], [-2.555, -0.905, 5.746], [-7.66, -0.9, 5.748], [-2.552, 2.71, 5.749], [-5.107, -0.902, 5.746], [-7.665, 2.708, 5.742], [-1.272, 1.811, 5.747], [-3.83, 1.807, 5.747], [-7.665, 0.016, 7.008], [-2.552, 3.623, 7.01], [-7.657, -3.605, 7.005], [-5.102, 3.621, 7.006], [-5.111, 0.013, 7.009], [-2.552, 0.011, 7.01], [-1.279, 4.524, 7.011], [-3.827, 4.522, 7.014], [-6.388, 0.913, 7.011], [-6.38, -2.707, 7.01], [-3.83, 0.912, 7.02], [-1.27, 0.911, 7.02], [-1.275, 5.437, 8.347], [-6.378, -1.793, 8.339], [-1.27, 1.823, 8.34], [0.001, 6.319, 8.322], [-6.386, 1.821, 8.347], [-3.826, -1.792, 8.348], [-7.66, -0.917, 8.318], [-2.549, -0.906, 8.324], [-5.103, -0.914, 8.318], [-2.55, 2.692, 8.329], [-3.831, 1.82, 8.352], [-5.107, 2.697, 8.325], [-7.664, 0.184, 9.365], [-7.649, -3.43, 9.367], [-2.549, 3.801, 9.367], [-2.554, 0.169, 9.386], [-5.114, 0.17, 9.377], [-5.103, 3.802, 9.362], [-1.273, 4.471, 9.543], [-6.386, 0.853, 9.543], [-6.381, -2.756, 9.544], [-3.828, 4.468, 9.549], [-3.83, 0.844, 9.564], [-1.269, 0.86, 9.576], [-1.256, 1.516, 12.0], [-3.82, 0.389, 12.22], [-6.376, -0.878, 12.276], [-4.242, 5.127, 12.56], [-1.74, 6.314, 12.575], [-6.872, 3.877, 12.615], [-2.146, 3.816, 12.727], [-7.264, 1.429, 12.738], [-4.727, 2.653, 12.778], [-5.858, -2.116, 14.605], [-0.785, 0.322, 14.602], [-3.325, -0.907, 14.638], [-1.178, 5.037, 14.91], [-3.726, 3.82, 14.931], [-6.304, 2.633, 14.954], [-6.708, 0.155, 15.274], [-1.594, 2.566, 15.279], [-4.163, 1.356, 15.281], [-5.334, 3.914, 17.005], [-0.237, 6.311, 16.996], [-2.772, 5.106, 16.992], [-5.752, 1.41, 17.4], [-0.642, 3.808, 17.406], [-3.197, 2.612, 17.394], [-6.161, -1.089, 17.803], [-1.054, 1.317, 17.81], [-3.606, 0.114, 17.796], [-4.812, 2.717, 19.482], [-7.368, 1.516, 19.466], [-2.261, 3.917, 19.482], [-5.228, 0.22, 19.877], [-0.114, 2.634, 19.874], [-2.671, 1.417, 19.882], [-5.641, -2.276, 20.298], [-0.524, 0.132, 20.277], [-3.098, -1.085, 20.283], [-4.267, 1.474, 22.002], [-6.831, 0.263, 22.01], [-1.709, 2.674, 22.007]]}}, {"contact_face": "(001)", "contact_strains_percent": [1.5, -4.3], "area_angstrom2": 46.2, "formula": "B80Cu12Ga30N80", "electron_barrier_eV": 2.85, "hole_barrier_eV": 2.93, "interface_energy_J_per_m2": 3.46, "rough_electron_barriers_at_the_semiconductors_upper_and_lower_faces_from_the_field_in_its_middle_eV": [3.13, 2.57], "k_mesh": [4, 4, 1], "largest_force_eV_per_angstrom": 0.248, "relaxation_settled": true, "thickest_mixed_layer_angstrom": 0.0, "contact_atoms": 42, "contact_atoms_over_3.6_angstrom_from_the_semiconductors": 36, "structure_from_the_learned_potential": {"lattice_angstrom": [[-5.11, 3.613, 0.0], [-2.555, -7.227, 0.0], [-1.608, -0.49, 35.695]], "species": ["Ga", "Ga", "Ga", "Ga", "Ga", "Ga", "Ga", "Ga", "Ga", "N", "N", "B", "N", "B", "N", "N", "B", "B", "B", "N", "B", "B", "N", "N", "N", "B", "N", "B", "B", "N", "N", "N", "B", "B", "N", "N", "B", "B", "B", "B", "N", "B", "N", "N", "B", "N", "B", "B", "N", "N", "B", "N", "B", "B", "B", "N", "N", "B", "N", "N", "N", "N", "N", "N", "B", "B", "B", "B", "B", "N", "N", "N", "N", "N", "B", "B", "B", "B", "B", "N", "N", "N", "N", "N", "B", "B", "B", "B", "B", "N", "N", "N", "N", "N", "B", "B", "B", "B", "B", "N", "N", "N", "N", "N", "B", "B", "B", "B", "B", "N", "N", "N", "N", "N", "B", "B", "B", "B", "B", "B", "N", "N", "N", "N", "B", "B", "N", "B", "B", "N", "N", "N", "B", "B", "B", "N", "B", "N", "B", "B", "B", "B", "B", "N", "N", "N", "N", "B", "N", "N", "N", "B", "B", "B", "N", "B", "N", "B", "N", "B", "B", "B", "B", "N", "N", "N", "N", "N", "B", "Ga", "Ga", "Ga", "Ga", "Ga", "Ga", "Ga", "Ga", "Ga", "Cu", "Cu", "Cu", "Cu", "Cu", "Cu", "Ga", "Ga", "Ga", "Ga", "Ga", "Ga", "Ga", "Ga", "Ga", "Ga", "Ga", "Ga", "Cu", "Cu", "Cu", "Cu", "Cu", "Cu"], "cartesian_positions_angstrom": [[-3.155, -1.67, -13.428], [-1.909, -4.045, -13.231], [-0.558, -0.457, -13.182], [-5.784, -2.792, -13.146], [-4.348, 0.804, -13.153], [-4.38, -5.23, -13.012], [-2.488, -0.21, -11.48], [-4.202, -3.304, -11.194], [-5.969, 0.383, -11.107], [-2.559, -0.961, -9.626], [-5.169, -0.958, -9.604], [-3.863, -1.793, -9.591], [-5.08, -4.593, -9.572], [-1.235, -1.774, -9.567], [-5.086, 2.676, -9.554], [-2.573, -4.617, -9.551], [-3.842, 1.998, -9.367], [-6.415, -1.66, -9.32], [-3.824, -5.291, -9.306], [-3.838, 0.869, -8.362], [-2.568, -0.039, -8.352], [-5.108, 3.578, -8.32], [-3.836, -2.731, -8.319], [-1.286, 0.848, -8.327], [-6.376, -2.748, -8.316], [-5.13, -0.007, -8.314], [-1.287, -2.736, -8.307], [-5.089, -3.614, -8.276], [-2.56, -3.603, -8.284], [-2.557, -0.92, -7.048], [-5.105, -0.912, -7.031], [-5.111, -4.53, -7.014], [-3.827, -1.817, -7.018], [-1.281, -1.823, -7.017], [-5.113, 2.692, -7.018], [-2.559, -4.527, -7.01], [-3.839, 1.8, -7.0], [-6.384, -1.805, -6.979], [-3.835, -5.431, -6.988], [-2.556, -0.014, -5.755], [-3.83, 0.893, -5.753], [-5.107, -0.004, -5.742], [-1.28, -2.723, -5.746], [-6.39, -2.725, -5.742], [-2.554, -3.619, -5.725], [-3.833, -6.336, -5.747], [-7.667, -3.628, -5.741], [-5.105, -3.617, -5.728], [-3.828, -2.718, -5.743], [-2.558, -0.904, -4.478], [-1.281, -1.811, -4.464], [-2.556, -4.523, -4.466], [-3.831, 1.807, -4.463], [-6.384, -1.809, -4.458], [-3.83, -1.81, -4.458], [-5.113, 2.708, -4.473], [-5.107, -4.518, -4.467], [-3.832, -5.424, -4.457], [-5.107, -0.906, -4.475], [-3.832, -2.71, -3.194], [-3.832, 0.903, -3.194], [-1.278, -2.71, -3.194], [-3.832, -6.323, -3.194], [-6.387, -2.71, -3.194], [-2.555, 0.0, -3.194], [-5.11, -3.613, -3.194], [0.0, 0.0, -3.194], [-2.555, -3.613, -3.194], [-5.11, 0.0, -3.194], [-2.555, -0.903, -1.916], [-5.11, -4.517, -1.916], [-5.11, 2.71, -1.916], [-2.555, -4.517, -1.916], [-5.11, -0.903, -1.916], [-3.832, -5.42, -1.916], [-3.832, -1.807, -1.916], [-6.387, -1.807, -1.916], [-1.278, -1.807, -1.916], [-3.832, 1.807, -1.916], [-3.832, -6.323, -0.639], [-3.832, -2.71, -0.639], [-6.387, -2.71, -0.639], [-1.278, -2.71, -0.639], [-3.832, 0.903, -0.639], [-2.555, -3.613, -0.639], [-2.555, 0.0, -0.639], [-5.11, 0.0, -0.639], [-2.555, -7.227, -0.639], [-5.11, -3.613, -0.639], [-2.555, -4.517, 0.639], [-2.555, -0.903, 0.639], [-5.11, -0.903, 0.639], [-5.11, 2.71, 0.639], [-5.11, -4.517, 0.639], [-1.278, -1.807, 0.639], [-3.832, -5.42, 0.639], [-3.832, 1.807, 0.639], [-6.387, -1.807, 0.639], [-3.832, -1.807, 0.639], [-1.278, -2.71, 1.916], [-3.832, -6.323, 1.916], [-3.832, 0.903, 1.916], [-6.387, -2.71, 1.916], [-3.832, -2.71, 1.916], [-2.555, -7.227, 1.916], [-2.555, -3.613, 1.916], [-5.11, -3.613, 1.916], [-5.11, 0.0, 1.916], [-2.555, 0.0, 1.916], [-5.11, 2.71, 3.194], [-2.555, -4.517, 3.194], [-5.11, -4.517, 3.194], [-5.11, -0.903, 3.194], [-2.555, -0.903, 3.194], [-6.387, -1.807, 3.194], [-1.278, -1.807, 3.194], [-3.832, -1.807, 3.194], [-3.832, 1.807, 3.194], [-3.832, -5.42, 3.194], [-2.558, 0.002, 4.454], [-3.834, -2.713, 4.467], [-3.84, 0.899, 4.466], [-1.278, -2.71, 4.474], [-6.389, -2.715, 4.471], [-5.114, -0.009, 4.468], [-2.555, -3.612, 4.46], [-3.835, -6.324, 4.473], [-5.11, -3.618, 4.462], [-2.557, -7.227, 4.463], [-2.556, -0.912, 5.738], [-5.117, -0.918, 5.748], [-5.115, -4.528, 5.738], [-3.839, 1.802, 5.732], [-3.839, -1.814, 5.733], [-1.273, -1.809, 5.741], [-2.557, -4.524, 5.748], [-3.834, -5.422, 5.738], [-5.113, 2.704, 5.749], [-6.391, -1.816, 5.743], [-2.562, 0.005, 6.98], [-2.558, -3.609, 6.999], [-5.114, -0.013, 7.01], [-5.124, -3.623, 7.003], [-3.841, 0.897, 7.011], [-3.84, -2.724, 7.011], [-1.279, -2.716, 7.022], [-3.835, -6.327, 7.023], [-7.665, -3.616, 7.023], [-6.399, -2.712, 7.03], [-5.105, -4.553, 8.27], [-5.104, -0.935, 8.287], [-3.841, -1.822, 8.286], [-3.826, -5.414, 8.303], [-3.825, 1.799, 8.291], [-2.546, -0.943, 8.305], [-1.246, -1.811, 8.31], [-5.091, 2.695, 8.338], [-6.379, -1.825, 8.332], [-2.549, -4.526, 8.363], [-2.55, 0.154, 9.286], [-2.547, -3.399, 9.377], [-5.102, -3.614, 9.503], [-5.088, 0.008, 9.539], [-3.794, 0.834, 9.54], [-3.836, -2.745, 9.564], [-1.255, -2.745, 9.585], [-1.312, 0.859, 9.582], [-6.36, -2.749, 9.585], [-2.55, -7.145, 9.581], [-5.112, -1.596, 10.934], [-5.089, -5.137, 11.001], [-5.708, 2.15, 11.249], [-3.366, -4.55, 13.125], [-2.266, -0.856, 13.17], [-6.048, 0.362, 13.19], [-7.309, -3.288, 13.292], [-4.766, -2.217, 13.265], [-3.517, 1.502, 13.26], [-4.112, -6.309, 14.975], [-5.432, 2.14, 14.999], [-4.157, -0.314, 14.904], [-2.826, -2.682, 14.935], [-6.613, -1.448, 14.972], [-5.35, -3.941, 14.967], [-3.447, -4.496, 16.593], [-7.282, -3.285, 16.604], [-3.485, 1.504, 16.577], [-2.226, -0.879, 16.622], [-6.024, 0.333, 16.624], [-4.737, -2.098, 16.61], [-3.478, -4.527, 19.103], [-7.334, -3.314, 19.115], [-3.462, 1.507, 19.06], [-2.159, -0.901, 19.13], [-6.0, 0.319, 19.119], [-4.744, -2.101, 19.116], [-4.162, -6.321, 20.808], [-5.318, 2.106, 20.822], [-4.064, -0.241, 20.729], [-2.796, -2.722, 20.728], [-6.686, -1.488, 20.748], [-5.453, -3.957, 20.717]]}, "structure_relaxed_in_r2scan": {"lattice_angstrom": [[-5.11, 3.613, 0.0], [-2.555, -7.227, 0.0], [-1.574, -0.449, 35.757]], "species": ["Ga", "Ga", "Ga", "Ga", "Ga", "Ga", "Ga", "Ga", "Ga", "N", "N", "B", "N", "B", "N", "N", "B", "B", "B", "N", "B", "B", "N", "N", "N", "B", "N", "B", "B", "N", "N", "N", "B", "B", "N", "N", "B", "B", "B", "B", "N", "B", "N", "N", "B", "N", "B", "B", "N", "N", "B", "N", "B", "B", "B", "N", "N", "B", "N", "N", "N", "N", "N", "N", "B", "B", "B", "B", "B", "N", "N", "N", "N", "N", "B", "B", "B", "B", "B", "N", "N", "N", "N", "N", "B", "B", "B", "B", "B", "N", "N", "N", "N", "N", "B", "B", "B", "B", "B", "N", "N", "N", "N", "N", "B", "B", "B", "B", "B", "N", "N", "N", "N", "N", "B", "B", "B", "B", "B", "B", "N", "N", "N", "N", "B", "B", "N", "B", "B", "N", "N", "N", "B", "B", "B", "N", "B", "N", "B", "B", "B", "B", "B", "N", "N", "N", "N", "B", "N", "N", "N", "B", "B", "B", "N", "B", "N", "B", "N", "B", "B", "B", "B", "N", "N", "N", "N", "N", "B", "Ga", "Ga", "Ga", "Ga", "Ga", "Ga", "Ga", "Ga", "Ga", "Cu", "Cu", "Cu", "Cu", "Cu", "Cu", "Ga", "Ga", "Ga", "Ga", "Ga", "Ga", "Ga", "Ga", "Ga", "Ga", "Ga", "Ga", "Cu", "Cu", "Cu", "Cu", "Cu", "Cu"], "cartesian_positions_angstrom": [[-3.177, -1.691, -13.451], [-2.011, -4.134, -13.17], [-0.546, -0.499, -13.246], [-5.782, -2.829, -13.201], [-4.364, 0.738, -13.163], [-4.415, -5.288, -13.099], [-2.442, -0.169, -11.534], [-4.187, -3.209, -11.255], [-6.016, 0.405, -11.143], [-2.554, -0.927, -9.632], [-5.165, -0.938, -9.6], [-3.85, -1.785, -9.629], [-5.073, -4.551, -9.566], [-1.228, -1.774, -9.61], [-5.072, 2.698, -9.563], [-2.563, -4.591, -9.54], [-3.831, 2.02, -9.373], [-6.407, -1.647, -9.324], [-3.821, -5.266, -9.314], [-3.831, 0.892, -8.352], [-2.562, -0.016, -8.372], [-5.102, 3.599, -8.344], [-3.831, -2.697, -8.314], [-1.276, 0.87, -8.317], [-6.378, -2.724, -8.302], [-5.125, 0.013, -8.333], [-1.284, -2.714, -8.31], [-5.088, -3.584, -8.302], [-2.558, -3.577, -8.308], [-2.554, -0.904, -7.051], [-5.113, -0.892, -7.028], [-5.106, -4.512, -7.019], [-3.832, -1.794, -7.032], [-1.279, -1.813, -7.037], [-5.11, 2.709, -7.021], [-2.557, -4.515, -7.014], [-3.835, 1.814, -7.011], [-6.385, -1.793, -6.99], [-3.833, -5.415, -6.993], [-2.555, -0.008, -5.764], [-3.828, 0.904, -5.754], [-5.108, 0.002, -5.747], [-1.279, -2.713, -5.748], [-6.392, -2.707, -5.741], [-2.557, -3.614, -5.74], [-3.833, -6.327, -5.748], [-7.667, -3.623, -5.746], [-5.109, -3.606, -5.744], [-3.831, -2.707, -5.751], [-2.552, -0.902, -4.478], [-1.278, -1.811, -4.472], [-2.557, -4.518, -4.467], [-3.834, 1.808, -4.466], [-6.386, -1.802, -4.46], [-3.829, -1.805, -4.471], [-5.112, 2.708, -4.468], [-5.112, -4.514, -4.475], [-3.836, -5.42, -4.464], [-5.107, -0.902, -4.471], [-3.832, -2.71, -3.194], [-3.832, 0.903, -3.194], [-1.278, -2.71, -3.194], [-3.832, -6.323, -3.194], [-6.387, -2.71, -3.194], [-2.555, 0.0, -3.194], [-5.11, -3.613, -3.194], [0.0, 0.0, -3.194], [-2.555, -3.613, -3.194], [-5.11, 0.0, -3.194], [-2.555, -0.903, -1.916], [-5.11, -4.517, -1.916], [-5.11, 2.71, -1.916], [-2.555, -4.517, -1.916], [-5.11, -0.903, -1.916], [-3.832, -5.42, -1.916], [-3.832, -1.807, -1.916], [-6.387, -1.807, -1.916], [-1.278, -1.807, -1.916], [-3.832, 1.807, -1.916], [-3.832, -6.323, -0.639], [-3.832, -2.71, -0.639], [-6.387, -2.71, -0.639], [-1.278, -2.71, -0.639], [-3.832, 0.903, -0.639], [-2.555, -3.613, -0.639], [-2.555, 0.0, -0.639], [-5.11, 0.0, -0.639], [-2.555, -7.227, -0.639], [-5.11, -3.613, -0.639], [-2.555, -4.517, 0.639], [-2.555, -0.903, 0.639], [-5.11, -0.903, 0.639], [-5.11, 2.71, 0.639], [-5.11, -4.517, 0.639], [-1.278, -1.807, 0.639], [-3.832, -5.42, 0.639], [-3.832, 1.807, 0.639], [-6.387, -1.807, 0.639], [-3.832, -1.807, 0.639], [-1.278, -2.71, 1.916], [-3.832, -6.323, 1.916], [-3.832, 0.903, 1.916], [-6.387, -2.71, 1.916], [-3.832, -2.71, 1.916], [-2.555, -7.227, 1.916], [-2.555, -3.613, 1.916], [-5.11, -3.613, 1.916], [-5.11, 0.0, 1.916], [-2.555, 0.0, 1.916], [-5.11, 2.71, 3.194], [-2.555, -4.517, 3.194], [-5.11, -4.517, 3.194], [-5.11, -0.903, 3.194], [-2.555, -0.903, 3.194], [-6.387, -1.807, 3.194], [-1.278, -1.807, 3.194], [-3.832, -1.807, 3.194], [-3.832, 1.807, 3.194], [-3.832, -5.42, 3.194], [-2.557, 0.006, 4.464], [-3.83, -2.711, 4.466], [-3.837, 0.905, 4.468], [-1.273, -2.706, 4.472], [-6.389, -2.71, 4.471], [-5.111, -0.005, 4.473], [-2.55, -3.609, 4.47], [-3.832, -6.32, 4.47], [-5.111, -3.613, 4.469], [-2.556, -7.224, 4.474], [-2.557, -0.898, 5.741], [-5.11, -0.909, 5.746], [-5.115, -4.515, 5.741], [-3.837, 1.807, 5.748], [-3.833, -1.81, 5.743], [-1.274, -1.799, 5.749], [-2.552, -4.514, 5.751], [-3.833, -5.413, 5.747], [-5.108, 2.716, 5.756], [-6.388, -1.812, 5.758], [-2.553, 0.018, 6.992], [-2.555, -3.597, 7.009], [-5.111, -0.003, 7.02], [-5.116, -3.613, 7.021], [-3.836, 0.902, 7.015], [-3.835, -2.71, 7.013], [-1.274, -2.706, 7.021], [-3.831, -6.309, 7.025], [-7.666, -3.602, 7.042], [-6.392, -2.709, 7.036], [-5.112, -4.524, 8.274], [-5.11, -0.911, 8.284], [-3.851, -1.805, 8.303], [-3.836, -5.393, 8.318], [-3.837, 1.823, 8.313], [-2.556, -0.914, 8.304], [-1.257, -1.789, 8.317], [-5.107, 2.718, 8.333], [-6.379, -1.813, 8.352], [-2.55, -4.501, 8.352], [-2.569, 0.177, 9.307], [-2.552, -3.378, 9.389], [-5.108, -3.618, 9.549], [-5.093, 0.014, 9.561], [-3.81, 0.862, 9.556], [-3.837, -2.726, 9.573], [-1.263, -2.715, 9.592], [-1.322, 0.883, 9.59], [-6.367, -2.727, 9.606], [-2.556, -7.146, 9.624], [-5.131, -1.571, 10.96], [-4.949, -5.105, 11.037], [-5.643, 2.18, 11.224], [-3.341, -4.599, 13.177], [-2.219, -0.861, 13.215], [-6.009, 0.333, 13.197], [-7.266, -3.328, 13.406], [-4.739, -2.228, 13.307], [-3.515, 1.466, 13.216], [-4.123, -6.325, 15.03], [-5.432, 2.096, 15.054], [-4.12, -0.306, 14.935], [-2.774, -2.717, 14.944], [-6.55, -1.469, 14.999], [-5.272, -3.995, 14.998], [-3.368, -4.532, 16.612], [-7.247, -3.307, 16.607], [-3.475, 1.486, 16.644], [-2.242, -0.9, 16.65], [-6.0, 0.293, 16.674], [-4.68, -2.121, 16.631], [-3.464, -4.526, 19.108], [-7.321, -3.335, 19.134], [-3.401, 1.482, 19.11], [-2.085, -0.922, 19.165], [-5.965, 0.265, 19.167], [-4.717, -2.103, 19.163], [-4.094, -6.321, 20.841], [-5.271, 2.074, 20.845], [-4.008, -0.267, 20.769], [-2.768, -2.756, 20.78], [-6.722, -1.508, 20.791], [-5.432, -3.957, 20.742]]}}, {"contact_face": "(100)", "contact_strains_percent": [1.1, -6.0], "area_angstrom2": 46.2, "formula": "B80Cu15Ga24N80", "electron_barrier_eV": 2.15, "hole_barrier_eV": 3.63, "interface_energy_J_per_m2": 3.69, "k_mesh": [4, 4, 1], "largest_force_eV_per_angstrom": 0.222, "relaxation_settled": true, "thickest_mixed_layer_angstrom": 0.0, "contact_atoms": 39, "contact_atoms_over_3.6_angstrom_from_the_semiconductors": 21, "structure_from_the_learned_potential": {"lattice_angstrom": [[-5.11, 3.613, 0.0], [-2.555, -7.227, 0.0], [-1.268, -0.643, 34.472]], "species": ["Cu", "Cu", "Cu", "Ga", "Ga", "Ga", "Ga", "Ga", "Ga", "Cu", "Cu", "Cu", "N", "N", "N", "N", "N", "B", "B", "B", "B", "B", "N", "N", "N", "B", "N", "B", "N", "B", "B", "B", "N", "N", "N", "N", "N", "B", "B", "B", "B", "B", "B", "N", "B", "N", "N", "B", "N", "B", "B", "N", "B", "N", "N", "N", "B", "N", "B", "B", "B", "N", "N", "N", "N", "N", "N", "B", "B", "B", "B", "B", "N", "N", "N", "N", "N", "B", "B", "B", "B", "B", "N", "N", "N", "N", "N", "B", "B", "B", "B", "B", "N", "N", "N", "N", "N", "B", "B", "B", "B", "B", "N", "N", "N", "N", "N", "B", "B", "B", "B", "B", "N", "N", "N", "N", "N", "B", "B", "B", "B", "B", "B", "B", "B", "N", "B", "N", "N", "B", "N", "N", "N", "B", "N", "B", "B", "N", "B", "N", "N", "B", "B", "B", "B", "B", "B", "N", "N", "N", "N", "N", "B", "B", "B", "N", "B", "B", "N", "N", "N", "N", "B", "B", "B", "B", "B", "N", "N", "N", "N", "N", "Cu", "Cu", "Cu", "Ga", "Ga", "Ga", "Ga", "Ga", "Ga", "Cu", "Cu", "Cu", "Ga", "Ga", "Ga", "Ga", "Ga", "Ga", "Cu", "Cu", "Cu", "Ga", "Ga", "Ga", "Ga", "Ga", "Ga"], "cartesian_positions_angstrom": [[-5.087, -3.007, -14.458], [-2.568, -1.801, -14.342], [-5.105, 3.02, -14.338], [-5.731, -4.948, -12.947], [-1.909, 0.206, -12.89], [-3.204, -3.766, -12.822], [-5.756, 0.998, -12.807], [-4.517, -1.138, -12.807], [-6.928, -2.218, -12.798], [-5.091, 3.065, -11.547], [-2.574, -1.767, -11.468], [-5.058, -3.141, -11.246], [-5.102, -4.573, -9.62], [-2.55, -4.6, -9.593], [-5.104, 2.622, -9.582], [-5.115, -0.973, -9.576], [-2.559, -0.996, -9.581], [-3.853, -1.703, -9.423], [-6.387, -1.653, -9.382], [-1.283, -1.691, -9.381], [-3.812, -5.257, -9.365], [-3.818, 1.953, -9.356], [-1.273, 0.862, -8.349], [-3.812, 0.868, -8.345], [-1.269, -2.757, -8.344], [-2.549, -0.011, -8.334], [-6.385, -2.75, -8.338], [-5.098, -0.023, -8.333], [-3.829, -2.756, -8.323], [-2.548, -3.646, -8.332], [-7.654, -3.619, -8.308], [-5.108, -3.618, -8.293], [-2.55, -0.911, -7.038], [-5.106, -0.914, -7.028], [-5.109, -4.533, -7.028], [-5.102, 2.698, -7.027], [-2.545, -4.531, -7.026], [-3.826, -1.82, -6.994], [-3.824, -5.425, -6.988], [-1.273, -1.82, -7.002], [-6.383, -1.82, -7.001], [-3.826, 1.798, -6.992], [-2.552, -0.006, -5.737], [-3.83, 0.894, -5.755], [-5.105, -0.007, -5.736], [-3.827, -2.72, -5.74], [-3.824, -6.336, -5.75], [-7.658, -3.624, -5.727], [-1.273, -2.718, -5.75], [-5.105, -3.62, -5.73], [-2.549, -3.622, -5.736], [-6.386, -2.721, -5.755], [-3.834, 1.805, -4.46], [-5.102, -0.903, -4.471], [-5.106, -4.524, -4.468], [-2.554, -0.9, -4.47], [-1.275, -1.804, -4.46], [-5.108, 2.71, -4.466], [-3.825, -5.423, -4.455], [-6.382, -1.807, -4.462], [-3.825, -1.807, -4.455], [-2.552, -4.516, -4.469], [-3.832, -2.71, -3.194], [-3.832, 0.903, -3.194], [-1.278, -2.71, -3.194], [-3.832, -6.323, -3.194], [-6.387, -2.71, -3.194], [-2.555, 0.0, -3.194], [-5.11, -3.613, -3.194], [0.0, 0.0, -3.194], [-2.555, -3.613, -3.194], [-5.11, 0.0, -3.194], [-2.555, -0.903, -1.916], [-5.11, -4.517, -1.916], [-5.11, 2.71, -1.916], [-2.555, -4.517, -1.916], [-5.11, -0.903, -1.916], [-3.832, -5.42, -1.916], [-3.832, -1.807, -1.916], [-6.387, -1.807, -1.916], [-1.278, -1.807, -1.916], [-3.832, 1.807, -1.916], [-3.832, -6.323, -0.639], [-3.832, -2.71, -0.639], [-6.387, -2.71, -0.639], [-1.278, -2.71, -0.639], [-3.832, 0.903, -0.639], [-2.555, -3.613, -0.639], [-2.555, 0.0, -0.639], [-5.11, 0.0, -0.639], [-2.555, -7.227, -0.639], [-5.11, -3.613, -0.639], [-2.555, -4.517, 0.639], [-2.555, -0.903, 0.639], [-5.11, -0.903, 0.639], [-5.11, 2.71, 0.639], [-5.11, -4.517, 0.639], [-1.278, -1.807, 0.639], [-3.832, -5.42, 0.639], [-3.832, 1.807, 0.639], [-6.387, -1.807, 0.639], [-3.832, -1.807, 0.639], [-1.278, -2.71, 1.916], [-3.832, -6.323, 1.916], [-3.832, 0.903, 1.916], [-6.387, -2.71, 1.916], [-3.832, -2.71, 1.916], [-2.555, -7.227, 1.916], [-2.555, -3.613, 1.916], [-5.11, -3.613, 1.916], [-5.11, 0.0, 1.916], [-2.555, 0.0, 1.916], [-5.11, 2.71, 3.194], [-2.555, -4.517, 3.194], [-5.11, -4.517, 3.194], [-5.11, -0.903, 3.194], [-2.555, -0.903, 3.194], [-6.387, -1.807, 3.194], [-1.278, -1.807, 3.194], [-3.832, -1.807, 3.194], [-3.832, 1.807, 3.194], [-3.832, -5.42, 3.194], [-2.562, -0.002, 4.456], [-5.11, -3.616, 4.458], [-5.115, -0.004, 4.456], [-3.84, 0.902, 4.47], [-2.559, -7.227, 4.456], [-6.39, -2.713, 4.472], [-3.836, -2.708, 4.471], [-2.563, -3.616, 4.457], [-3.84, -6.327, 4.469], [-1.284, -2.714, 4.47], [-2.555, -0.913, 5.745], [-3.836, 1.801, 5.734], [-5.115, -4.526, 5.748], [-1.277, -1.809, 5.727], [-6.39, -1.811, 5.735], [-5.112, 2.702, 5.744], [-3.835, -1.808, 5.732], [-5.115, -0.915, 5.748], [-2.556, -4.522, 5.753], [-3.832, -5.423, 5.73], [-2.557, 0.001, 6.986], [-5.104, -0.007, 6.984], [-2.547, -3.614, 6.991], [-5.108, -3.621, 6.991], [-7.665, -3.618, 6.996], [-3.835, 0.895, 7.022], [-3.832, -6.328, 7.019], [-1.27, -2.722, 7.019], [-6.383, -2.723, 7.025], [-3.831, -2.723, 7.023], [-1.272, -1.807, 8.285], [-3.825, -1.809, 8.303], [-3.834, 1.793, 8.318], [-5.114, 2.675, 8.318], [-3.832, -5.433, 8.321], [-6.382, -1.814, 8.317], [-5.109, -4.55, 8.328], [-2.553, -0.94, 8.318], [-5.107, -0.942, 8.336], [-2.54, -4.553, 8.34], [-2.539, -3.462, 9.344], [-5.095, 0.165, 9.348], [-5.112, -3.487, 9.368], [-2.56, 0.164, 9.358], [-2.578, -7.108, 9.416], [-6.388, -2.795, 9.564], [-1.291, 0.845, 9.561], [-3.836, 0.829, 9.568], [-3.821, -2.794, 9.573], [-1.272, -2.762, 9.613], [-1.208, -1.335, 11.227], [-6.411, -3.595, 11.445], [-3.817, -2.379, 11.54], [-3.087, -0.44, 12.786], [-3.234, -6.576, 12.804], [-4.48, -4.446, 12.783], [-4.472, 1.628, 12.804], [-5.748, -1.625, 12.885], [-1.894, -3.153, 12.917], [-3.829, -2.43, 14.326], [-6.399, -3.636, 14.337], [-1.246, -1.223, 14.443], [-4.446, 1.608, 15.794], [-1.925, -3.251, 15.769], [-4.477, -4.421, 15.724], [-3.196, -0.444, 15.748], [-5.722, -1.662, 15.768], [-3.159, -6.446, 15.806], [-3.809, -2.438, 17.231], [-6.35, -3.632, 17.258], [-1.299, -1.245, 17.203], [-4.486, 1.573, 18.652], [-1.92, -3.22, 18.729], [-4.431, -4.436, 18.675], [-3.169, -0.456, 18.713], [-5.711, -1.625, 18.686], [-3.188, -6.492, 18.698]]}, "structure_relaxed_in_r2scan": {"lattice_angstrom": [[-5.11, 3.613, 0.0], [-2.555, -7.227, 0.0], [-1.25, -0.688, 34.453]], "species": ["Cu", "Cu", "Cu", "Ga", "Ga", "Ga", "Ga", "Ga", "Ga", "Cu", "Cu", "Cu", "N", "N", "N", "N", "N", "B", "B", "B", "B", "B", "N", "N", "N", "B", "N", "B", "N", "B", "B", "B", "N", "N", "N", "N", "N", "B", "B", "B", "B", "B", "B", "N", "B", "N", "N", "B", "N", "B", "B", "N", "B", "N", "N", "N", "B", "N", "B", "B", "B", "N", "N", "N", "N", "N", "N", "B", "B", "B", "B", "B", "N", "N", "N", "N", "N", "B", "B", "B", "B", "B", "N", "N", "N", "N", "N", "B", "B", "B", "B", "B", "N", "N", "N", "N", "N", "B", "B", "B", "B", "B", "N", "N", "N", "N", "N", "B", "B", "B", "B", "B", "N", "N", "N", "N", "N", "B", "B", "B", "B", "B", "B", "B", "B", "N", "B", "N", "N", "B", "N", "N", "N", "B", "N", "B", "B", "N", "B", "N", "N", "B", "B", "B", "B", "B", "B", "N", "N", "N", "N", "N", "B", "B", "B", "N", "B", "B", "N", "N", "N", "N", "B", "B", "B", "B", "B", "N", "N", "N", "N", "N", "Cu", "Cu", "Cu", "Ga", "Ga", "Ga", "Ga", "Ga", "Ga", "Cu", "Cu", "Cu", "Ga", "Ga", "Ga", "Ga", "Ga", "Ga", "Cu", "Cu", "Cu", "Ga", "Ga", "Ga", "Ga", "Ga", "Ga"], "cartesian_positions_angstrom": [[-5.049, -2.979, -14.486], [-2.551, -1.833, -14.332], [-5.06, 3.031, -14.232], [-5.65, -4.88, -12.9], [-1.963, 0.17, -12.883], [-3.165, -3.804, -12.873], [-5.711, 1.005, -12.762], [-4.471, -1.144, -12.8], [-6.852, -2.262, -12.766], [-5.127, 3.06, -11.54], [-2.558, -1.818, -11.418], [-4.831, -3.13, -11.212], [-5.096, -4.555, -9.588], [-2.562, -4.569, -9.542], [-5.094, 2.655, -9.566], [-5.136, -0.928, -9.544], [-2.56, -0.966, -9.555], [-3.87, -1.721, -9.532], [-6.39, -1.619, -9.386], [-1.289, -1.69, -9.434], [-3.811, -5.245, -9.358], [-3.82, 1.975, -9.364], [-1.278, 0.887, -8.33], [-3.827, 0.896, -8.333], [-1.282, -2.725, -8.326], [-2.559, 0.004, -8.362], [-6.386, -2.724, -8.323], [-5.118, 0.002, -8.353], [-3.841, -2.726, -8.314], [-2.566, -3.6, -8.338], [-7.657, -3.596, -8.332], [-5.103, -3.594, -8.31], [-2.56, -0.902, -7.039], [-5.115, -0.894, -7.019], [-5.112, -4.515, -7.015], [-5.11, 2.711, -7.03], [-2.557, -4.51, -7.006], [-3.842, -1.802, -7.031], [-3.829, -5.41, -7.0], [-1.284, -1.804, -7.026], [-6.389, -1.793, -7.007], [-3.832, 1.811, -7.005], [-2.556, -0.01, -5.757], [-3.829, 0.903, -5.746], [-5.11, -0.001, -5.751], [-3.836, -2.705, -5.746], [-3.835, -6.327, -5.749], [-7.667, -3.614, -5.753], [-1.28, -2.71, -5.752], [-5.11, -3.607, -5.744], [-2.561, -3.61, -5.741], [-6.391, -2.71, -5.747], [-3.831, 1.81, -4.467], [-5.113, -0.9, -4.468], [-5.108, -4.514, -4.47], [-2.555, -0.905, -4.47], [-1.276, -1.807, -4.473], [-5.109, 2.714, -4.474], [-3.833, -5.42, -4.468], [-6.388, -1.806, -4.468], [-3.836, -1.804, -4.469], [-2.556, -4.518, -4.465], [-3.832, -2.71, -3.194], [-3.832, 0.903, -3.194], [-1.278, -2.71, -3.194], [-3.832, -6.323, -3.194], [-6.387, -2.71, -3.194], [-2.555, 0.0, -3.194], [-5.11, -3.613, -3.194], [0.0, 0.0, -3.194], [-2.555, -3.613, -3.194], [-5.11, 0.0, -3.194], [-2.555, -0.903, -1.916], [-5.11, -4.517, -1.916], [-5.11, 2.71, -1.916], [-2.555, -4.517, -1.916], [-5.11, -0.903, -1.916], [-3.832, -5.42, -1.916], [-3.832, -1.807, -1.916], [-6.387, -1.807, -1.916], [-1.278, -1.807, -1.916], [-3.832, 1.807, -1.916], [-3.832, -6.323, -0.639], [-3.832, -2.71, -0.639], [-6.387, -2.71, -0.639], [-1.278, -2.71, -0.639], [-3.832, 0.903, -0.639], [-2.555, -3.613, -0.639], [-2.555, 0.0, -0.639], [-5.11, 0.0, -0.639], [-2.555, -7.227, -0.639], [-5.11, -3.613, -0.639], [-2.555, -4.517, 0.639], [-2.555, -0.903, 0.639], [-5.11, -0.903, 0.639], [-5.11, 2.71, 0.639], [-5.11, -4.517, 0.639], [-1.278, -1.807, 0.639], [-3.832, -5.42, 0.639], [-3.832, 1.807, 0.639], [-6.387, -1.807, 0.639], [-3.832, -1.807, 0.639], [-1.278, -2.71, 1.916], [-3.832, -6.323, 1.916], [-3.832, 0.903, 1.916], [-6.387, -2.71, 1.916], [-3.832, -2.71, 1.916], [-2.555, -7.227, 1.916], [-2.555, -3.613, 1.916], [-5.11, -3.613, 1.916], [-5.11, 0.0, 1.916], [-2.555, 0.0, 1.916], [-5.11, 2.71, 3.194], [-2.555, -4.517, 3.194], [-5.11, -4.517, 3.194], [-5.11, -0.903, 3.194], [-2.555, -0.903, 3.194], [-6.387, -1.807, 3.194], [-1.278, -1.807, 3.194], [-3.832, -1.807, 3.194], [-3.832, 1.807, 3.194], [-3.832, -5.42, 3.194], [-2.555, 0.004, 4.465], [-5.112, -3.608, 4.467], [-5.111, 0.005, 4.463], [-3.833, 0.905, 4.468], [-2.559, -7.22, 4.467], [-6.39, -2.706, 4.474], [-3.832, -2.706, 4.474], [-2.553, -3.607, 4.465], [-3.836, -6.317, 4.47], [-1.276, -2.704, 4.472], [-2.555, -0.902, 5.742], [-3.832, 1.813, 5.743], [-5.11, -4.509, 5.746], [-1.275, -1.798, 5.745], [-6.388, -1.806, 5.754], [-5.109, 2.714, 5.74], [-3.832, -1.802, 5.749], [-5.11, -0.902, 5.743], [-2.553, -4.511, 5.746], [-3.832, -5.415, 5.748], [-2.553, 0.016, 7.001], [-5.106, 0.013, 6.995], [-2.554, -3.603, 7.003], [-5.117, -3.606, 7.018], [-7.67, -3.607, 7.023], [-3.833, 0.908, 7.006], [-3.833, -6.315, 7.008], [-1.278, -2.707, 7.016], [-6.392, -2.705, 7.031], [-3.833, -2.706, 7.023], [-1.27, -1.781, 8.307], [-3.826, -1.786, 8.326], [-3.844, 1.822, 8.334], [-5.117, 2.699, 8.307], [-3.839, -5.419, 8.342], [-6.388, -1.801, 8.355], [-5.113, -4.532, 8.314], [-2.555, -0.915, 8.314], [-5.109, -0.914, 8.324], [-2.548, -4.526, 8.326], [-2.54, -3.446, 9.357], [-5.088, 0.181, 9.351], [-5.122, -3.492, 9.41], [-2.554, 0.19, 9.384], [-2.596, -7.142, 9.535], [-6.39, -2.773, 9.553], [-1.301, 0.886, 9.536], [-3.838, 0.853, 9.538], [-3.819, -2.767, 9.554], [-1.264, -2.746, 9.583], [-1.017, -1.341, 11.211], [-6.398, -3.668, 11.414], [-3.843, -2.392, 11.538], [-2.995, -0.5, 12.77], [-3.175, -6.615, 12.817], [-4.406, -4.466, 12.727], [-4.43, 1.553, 12.842], [-5.824, -1.686, 12.894], [-1.834, -3.118, 12.874], [-3.837, -2.486, 14.221], [-6.358, -3.701, 14.339], [-1.157, -1.228, 14.459], [-4.366, 1.573, 15.818], [-1.872, -3.25, 15.688], [-4.416, -4.424, 15.709], [-3.186, -0.551, 15.678], [-5.674, -1.727, 15.762], [-3.12, -6.501, 15.846], [-3.729, -2.478, 17.222], [-6.285, -3.682, 17.266], [-1.281, -1.307, 17.186], [-4.447, 1.552, 18.67], [-1.844, -3.215, 18.773], [-4.338, -4.456, 18.661], [-3.121, -0.531, 18.759], [-5.669, -1.676, 18.646], [-3.177, -6.588, 18.685]]}}], "notes_on_the_results": {"notes": ["the search could add or remove atoms at the chemical potentials given, as if from a reservoir, and the interface energy includes what that gained; had the two crystals been their only source, with pure elements left over, the same cells would give 3.65 J/m², or less if those elements reacted in turn"]}, "run_times": ["structure search with the learned potential PET-MAD, 3 runs (199 to 246 atoms): 792 to 1,278 s each on 16 vCPUs (AMD EPYC, Intel Xeon).", "r²SCAN relaxation in our DFT code, 3 runs (199 to 246 atoms): 305 to 554 s each on 16 vCPUs (Intel Xeon).", "r²SCAN single point in our DFT code (246 atoms): 1,286 s on 16 vCPUs (AMD EPYC).", "r²SCAN single point in our DFT code, 2 runs (199 to 202 atoms): 163 to 184 s each on 16 vCPUs (Intel Xeon)."]}